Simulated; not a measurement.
{"material": "amorphous Sm₀.₉Al₀.₁O₁.₅ on GaN", "family": "amorphous insulators on GaN and silicon carbide", "design": {"channel": "GaN", "host": "Sm", "guest": "Al", "share": 0.1, "nitrogen": 0}, "what": "one cell of amorphous Sm₀.₉Al₀.₁O₁.₅", "formula": "Al4Sm36O60", "method": "Quenched from the melt with the learned potential PET-MAD, which also gave the vibrations, and relaxed with its cell in r²SCAN (our DFT code). The gap with vibrations is from one snapshot, so its difference from the gap at rest is noisy. A gap is at Γ. It passes over one filled level for every 20 anions, and up to as many empty ones that are spread over fewer than ten atoms. The optical permittivity is from r²SCAN in VASP.", "check_against_measurements": {"summary": "Barriers for holes were compared with 18 photoemission values from three groups, mostly of simple oxides on GaN. A change of insulator within one group's values was 0.63 eV off, against 1.03 eV for predicting no change, but among the metal oxides alone it was hardly better than predicting no change. Barriers for electrons failed the same check (1.6 eV off, no better than no change), and oxynitrides, the interface's own dipole and the other properties are unchecked.", "properties": {"barrier for holes": {"bar": "missed, with an error in a change of 0.63 eV, where 0.5 was allowed and predicting no change gives 1.03", "least_change_taken_as_resolved": "0.65 eV"}}, "failed": {"barrier for electrons": "an error in a change of 1.63 eV, against a bar of 0.50 and 1.60 for predicting no change"}}, "known_limit": "Against 12 measured cases on GaN and SiC, ten of this method's conduction edges were within about 0.8 eV, as often high as low. MgO's was about 3 eV too low, and that of an oxide of Al and Ti 1.5 eV too high. So a change in the barrier for electrons between insulators was no better than predicting none. Where our DFT code holds a lanthanide's 4f shell in the core, it uses pslibrary's PAW files with an added f projector. That projector was set by agreement with VASP, so a repeat in VASP isn't wholly independent.", "caveats": ["The learned potential treated Sm as Y. DFT has Sm with its 4f shell in the core, so the edges leave out any 4f levels.", "By our own rule, a cell is partly crystallised if its cations' strongest Bragg peak is over half a perfect crystal's. Glassy ones have 0.15 to 0.4 of it, and some lie between.", "The hybrid's gaps of these glasses can miss those of real films by about 2 eV either way. Silica's is 9.9 eV against a measured 8.9 (Afanas'ev and Stesmans, 2000), and MgO's barriers on GaN are 2.3 eV for holes and 0.1 for electrons, against a measured 1.2 and 2.8 (Supardan and colleagues, 2019)."], "quench_ps": 13.8, "partly_crystallised": true, "density_g_cm3": 6.854, "optical_permittivity_zz": 3.939, "gap_ev": {"r2scan": 3.684, "hse06": 4.639, "dielectric_dependent_pbe0": 5.405, "dielectric_dependent_pbe0_with_vibrations": 5.338}, "cations": {"Al": {"anions_around": 4.5, "median_bond_angstrom": 1.814}, "Sm": {"anions_around": 6.111, "median_bond_angstrom": 2.348}}, "largest_force_left_ev_angstrom": 0.023, "structure_from_learned_potential": {"lattice_angstrom": [[11.357, 0.0, 0.0], [0.0, 11.357, 0.0], [0.0, 0.0, 11.357]], "sites_fractional": [["Sm", 0.1456, 0.6507, 0.0177], ["Sm", 0.2207, 1.0, 0.6224], ["O", 0.1141, 0.4796, 0.1293], ["Al", 0.4917, 0.2582, 0.2815], ["Sm", 0.149, 0.9379, 0.2141], ["O", 0.1571, 0.1249, 0.0204], ["Sm", 0.9467, 0.9034, 0.469], ["Sm", 0.5894, 0.643, 0.8998], ["O", 0.5133, 0.1189, 0.2108], ["O", 0.316, 0.6132, 0.9395], ["Sm", 0.4374, 0.6964, 0.1819], ["O", 0.5144, 0.866, 0.2589], ["Sm", 0.733, 0.6513, 0.1397], ["Sm", 0.2093, 0.7176, 0.4547], ["O", 0.6506, 0.2943, 0.0627], ["O", 0.5653, 0.5622, 0.075], ["O", 0.3622, 0.9368, 0.7475], ["Sm", 0.3338, 0.1547, 0.0983], ["O", 0.1679, 0.2529, 0.249], ["O", 0.3335, 0.6093, 0.3265], ["Sm", 0.7085, 0.1093, 0.5055], ["Sm", 0.3942, 0.2945, 0.5789], ["Sm", 0.3482, 0.8253, 0.911], ["O", 0.6116, 0.9517, 0.7672], ["O", 0.7985, 0.301, 0.7951], ["O", 0.3379, 0.8724, 0.4938], ["O", 0.1666, 0.1173, 0.4774], ["O", 0.8909, 0.0845, 0.5643], ["Sm", 0.0561, 0.9904, 0.9227], ["O", 0.6032, 0.6537, 0.2902], ["Sm", 0.9899, 0.2091, 0.405], ["O", 0.2574, 0.7977, 0.1182], ["Al", 0.9516, 0.7873, 0.1985], ["O", 0.5769, 0.2186, 0.6477], ["Al", 0.9575, 0.502, 0.1748], ["Sm", 0.7814, 0.6666, 0.6394], ["Sm", 0.0586, 0.7221, 0.7269], ["Sm", 0.0501, 0.2855, 0.0909], ["O", 0.259, 0.3866, 0.7104], ["Sm", 0.9079, 0.4665, 0.8629], ["O", 0.3809, 0.2497, 0.9329], ["O", 0.1465, 0.8253, 0.8784], ["Sm", 0.7685, 0.9001, 0.8624], ["Sm", 0.6487, 0.3986, 0.7022], ["Sm", 0.7796, 0.1937, 0.9628], ["Sm", 0.2167, 0.2418, 0.8293], ["O", 0.9653, 0.3745, 0.2833], ["O", 0.4797, 0.4657, 0.5952], ["O", 0.2203, 0.6292, 0.6304], ["O", 0.504, 0.7885, 0.0198], ["O", 0.0586, 0.7992, 0.3169], ["O", 0.7761, 0.967, 0.3921], ["O", 0.6085, 0.7109, 0.5452], ["O", 0.8848, 0.4262, 0.0549], ["O", 0.2434, 0.3436, 0.4531], ["O", 0.3319, 0.1569, 0.6918], ["O", 0.7225, 0.0187, 0.0328], ["Sm", 0.474, 0.0902, 0.7995], ["Sm", 0.9457, 0.1908, 0.7141], ["O", 0.818, 0.5285, 0.2618], ["O", 0.573, 0.9695, 0.4995], ["Sm", 0.5553, 0.9586, 0.0938], ["O", 0.1011, 0.5498, 0.4148], ["O", 0.9991, 0.0305, 0.3162], ["O", 0.7328, 0.4879, 0.5364], ["O", 0.5944, 0.3598, 0.3313], ["Sm", 0.4331, 0.9932, 0.3717], ["Sm", 0.8361, 0.0273, 0.2159], ["O", 0.9608, 0.6531, 0.1285], ["O", 0.4626, 0.7153, 0.7735], ["O", 0.8882, 0.1896, 0.1173], ["O", 0.282, 0.0586, 0.2686], ["O", 0.519, 0.4599, 0.84], ["O", 0.7399, 0.5529, 0.7923], ["O", 0.8009, 0.8175, 0.2197], ["O", 0.795, 0.1942, 0.349], ["O", 0.961, 0.57, 0.6339], ["O", 0.7408, 0.7407, 0.9649], ["Sm", 0.3603, 0.5498, 0.7535], ["Sm", 0.4951, 0.8457, 0.6344], ["O", 0.0369, 0.3086, 0.8789], ["O", 0.413, 0.0148, 0.9806], ["O", 0.9845, 0.3231, 0.5642], ["O", 0.1099, 0.0888, 0.7604], ["Sm", 0.1269, 0.453, 0.5866], ["O", 0.8479, 0.7255, 0.4616], ["Sm", 0.2223, 0.4502, 0.2923], ["Sm", 0.5731, 0.5313, 0.4377], ["Sm", 0.7647, 0.3362, 0.2225], ["Al", 0.2491, 0.1925, 0.3702], ["O", 0.8868, 0.0593, 0.8584], ["O", 0.101, 0.8474, 0.5738], ["O", 0.0478, 0.5912, 0.8692], ["O", 0.8785, 0.8087, 0.7284], ["Sm", 0.6719, 0.8094, 0.3869], ["O", 0.9926, 0.9062, 0.1003], ["O", 0.4106, 0.1962, 0.405], ["Sm", 0.9037, 0.5267, 0.4407], ["Sm", 0.4958, 0.391, 0.0189], ["O", 0.3919, 0.3318, 0.1848]]}, "structure_after_r2scan": {"lattice_angstrom": [[11.84, 0.188, 0.151], [0.188, 11.665, -0.028], [0.151, -0.028, 11.373]], "sites_fractional": [["Sm", 0.1528, 0.643, 0.0242], ["Sm", 0.222, 0.9992, 0.6174], ["O", 0.1055, 0.4735, 0.1299], ["Al", 0.4885, 0.2552, 0.2811], ["Sm", 0.1461, 0.9419, 0.2137], ["O", 0.1559, 0.1144, 0.026], ["Sm", 0.9441, 0.9, 0.4767], ["Sm", 0.5864, 0.65, 0.8958], ["O", 0.5111, 0.1191, 0.2079], ["O", 0.3257, 0.5703, 0.9696], ["Sm", 0.4424, 0.6951, 0.1822], ["O", 0.5219, 0.8652, 0.2558], ["Sm", 0.7397, 0.6511, 0.135], ["Sm", 0.2093, 0.7142, 0.4487], ["O", 0.6439, 0.3047, 0.0653], ["O", 0.5706, 0.568, 0.0731], ["O", 0.3615, 0.9466, 0.7491], ["Sm", 0.3316, 0.1564, 0.1031], ["O", 0.1689, 0.2495, 0.2487], ["O", 0.3321, 0.6058, 0.3215], ["Sm", 0.7066, 0.1119, 0.5056], ["Sm", 0.3997, 0.2981, 0.5742], ["Sm", 0.3428, 0.8416, 0.9174], ["O", 0.6074, 0.943, 0.7698], ["O", 0.8045, 0.3045, 0.791], ["O", 0.3425, 0.8674, 0.4939], ["O", 0.162, 0.123, 0.4773], ["O", 0.8884, 0.0889, 0.5611], ["Sm", 0.0534, 0.9892, 0.9231], ["O", 0.6068, 0.6543, 0.2888], ["Sm", 0.9884, 0.2087, 0.4004], ["O", 0.2571, 0.7997, 0.1152], ["Al", 0.9532, 0.7852, 0.1998], ["O", 0.5765, 0.219, 0.6536], ["Al", 0.9546, 0.501, 0.1738], ["Sm", 0.7843, 0.6694, 0.6441], ["Sm", 0.0624, 0.7226, 0.7265], ["Sm", 0.0461, 0.2833, 0.0902], ["O", 0.2629, 0.3845, 0.7089], ["Sm", 0.9152, 0.4707, 0.8559], ["O", 0.3794, 0.251, 0.9313], ["O", 0.1473, 0.8201, 0.8786], ["Sm", 0.7708, 0.9081, 0.8553], ["Sm", 0.6529, 0.3995, 0.7039], ["Sm", 0.775, 0.2012, 0.961], ["Sm", 0.2185, 0.2398, 0.8277], ["O", 0.9616, 0.3725, 0.2781], ["O", 0.4792, 0.4702, 0.5986], ["O", 0.2174, 0.6263, 0.6278], ["O", 0.4973, 0.7901, 0.0169], ["O", 0.055, 0.7987, 0.3147], ["O", 0.7767, 0.9663, 0.3943], ["O", 0.6124, 0.7073, 0.5507], ["O", 0.8834, 0.4352, 0.0537], ["O", 0.2425, 0.3407, 0.451], ["O", 0.3338, 0.1575, 0.6835], ["O", 0.7247, 0.0249, 0.0277], ["Sm", 0.475, 0.0951, 0.7961], ["Sm", 0.9508, 0.1931, 0.7106], ["O", 0.8191, 0.5285, 0.2649], ["O", 0.5731, 0.9689, 0.5016], ["Sm", 0.5609, 0.9567, 0.087], ["O", 0.1032, 0.5487, 0.4145], ["O", 0.9948, 0.0285, 0.3172], ["O", 0.735, 0.4866, 0.5372], ["O", 0.5851, 0.3492, 0.3394], ["Sm", 0.4345, 0.9924, 0.3715], ["Sm", 0.8361, 0.026, 0.2138], ["O", 0.9629, 0.6506, 0.1341], ["O", 0.4414, 0.7173, 0.7822], ["O", 0.8834, 0.1947, 0.1155], ["O", 0.2796, 0.057, 0.2746], ["O", 0.522, 0.466, 0.838], ["O", 0.7416, 0.5517, 0.7966], ["O", 0.8059, 0.8152, 0.219], ["O", 0.7937, 0.1936, 0.347], ["O", 0.9588, 0.568, 0.6458], ["O", 0.7357, 0.7513, 0.9587], ["Sm", 0.3566, 0.546, 0.7615], ["Sm", 0.4897, 0.8424, 0.6349], ["O", 0.0367, 0.3073, 0.8763], ["O", 0.4147, 0.0172, 0.9824], ["O", 0.9823, 0.3316, 0.5581], ["O", 0.1132, 0.0888, 0.7609], ["Sm", 0.129, 0.4512, 0.5877], ["O", 0.8497, 0.7225, 0.4621], ["Sm", 0.2259, 0.4469, 0.2856], ["Sm", 0.5782, 0.5309, 0.4397], ["Sm", 0.7589, 0.3398, 0.2234], ["Al", 0.2469, 0.193, 0.3723], ["O", 0.8898, 0.0629, 0.8544], ["O", 0.1058, 0.8492, 0.571], ["O", 0.0639, 0.5851, 0.8685], ["O", 0.8848, 0.8166, 0.7149], ["Sm", 0.676, 0.8085, 0.3887], ["O", 0.9887, 0.9028, 0.1023], ["O", 0.4039, 0.1947, 0.3999], ["Sm", 0.9081, 0.5176, 0.443], ["Sm", 0.4823, 0.4042, 0.0204], ["O", 0.3898, 0.3309, 0.1916]]}, "run_times": ["r²SCAN and HSE06 on the channel's crystal in our DFT code (4 atoms): 11 s on 16 vCPUs (Intel Xeon).", "melt, quench and vibrations of the glass with PET-MAD, 6 runs (100 atoms): 1,375 to 1,920 s each on 4 vCPUs (AMD EPYC).", "r²SCAN relaxation of the glass in our DFT code, 6 runs (100 atoms): 152 to 867 s each on 16 vCPUs (AMD EPYC).", "levels of the glass in our DFT code, once with HSE06 and twice with dielectric-dependent PBE0, 6 runs (100 atoms): 236 to 836 s each on 16 vCPUs (AMD EPYC, Intel Xeon).", "melt and quench of the insulator on the channel with PET-MAD, 10 runs (277 atoms): 708 to 2,020 s each on 16 vCPUs (AMD EPYC, Intel Xeon).", "r²SCAN relaxation of the stack in our DFT code, 10 runs (367 atoms): 465 to 1,003 s each on 16 vCPUs (AMD EPYC, Intel Xeon)."]}